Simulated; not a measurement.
{"formula": "Ti10FeSb5", "space_group": "I422", "property": "orbital make-up of the electronic states", "method": {"name": "r²SCAN, with Löwdin's projections of the states", "program": "our DFT code", "known_error": "In our tests on 61 crystals, our DFT code and VASP agreed within 0.05 eV on a centre and 1 point on a share nine times in ten, but another choice of orbitals often changes a share by 10 to 60% of itself, and typically moves a centre by 0.1 eV, or by 0.3 for an early metal's d and 0.7 for a metal's p."}, "notes": ["Our DFT code projects the states on free atoms' orbitals, made orthogonal by Löwdin's method, and our own script averages over energy, so counts and shares are approximate.", "A shell's centre is the mean energy of the middle 80% of its filled states, over all its element's atoms, and its marks are the means around their 10% and 90% points. Its count includes its share of the bonds, so a formally empty shell has one too.", "Energies are from the Fermi level, and states are counted down to −12 eV, or −17 for Ti 3d, Sb 5s and Sb 5p. A shell may have gaps between its marks, so its centre is a mean and needn't be a level. Weight in a distant band can pull a mark far out, and the centre too.", "Densities of states are of both spins, and are converged to about 5%, except beside narrow peaks and in dips. Those at the Fermi level are averaged over about 0.1 eV, so beside a steep edge they take in its tail.", "The rest of the states lies in shells that aren't named, such as most elements' outer s, or in no orbital, as between the atoms. Most metals' empty p shells aren't projected on, so their neighbours' counts and shares take in part of that weight.", "These states are calculated without spin–orbit coupling, which would split Sb 5p.", "The remaining notes are on the crystal's structure and ground state.", "r²SCAN can give a metal moments that are too large, or that the real one lacks, and can choose the wrong order."], "values": {"filled_shells": {"Ti 3d": {"electrons_per_atom": 3.0, "centre_eV": -1.43, "lower_mark_eV": -4.4, "upper_mark_eV": -0.3}, "Fe 3d": {"electrons_per_atom": 6.7, "centre_eV": -2.47, "lower_mark_eV": -3.9, "upper_mark_eV": -0.7}, "Sb 5s": {"electrons_per_atom": 1.5, "centre_eV": -10.49, "lower_mark_eV": -11.3, "upper_mark_eV": -8.0}, "Sb 5p": {"electrons_per_atom": 3.8, "centre_eV": -3.89, "lower_mark_eV": -5.6, "upper_mark_eV": -2.2}}, "states_at_the_fermi_level_per_eV_per_atom": 0.74, "mean_states_per_eV_per_atom_in_ranges_from_the_fermi_level": {"−1.5 to 0 eV": 1.06, "−0.3 to 0 eV": 0.84, "0 to 0.3 eV": 0.69, "0 to 1.5 eV": 0.93}, "shares_at_the_fermi_level_percent": {"Ti 3d": 83, "Fe 3d": 7, "Sb 5p": 3, "the rest": 7}, "states_at_the_fermi_level_per_eV_per_atom_of_its_element": {"Ti 3d": 0.99, "Fe 3d": 0.81, "Sb 5s": 0.007, "Sb 5p": 0.064}}, "structure": {"cell": {"a": 10.464, "c": 5.237}, "sites": [["Ti", "4c", 0, 0.5, 0], ["Ti", "16k", 0.0756, 0.2186, 0.2395], ["Fe", "2a", 0, 0, 0], ["Sb", "2b", 0, 0, 0.5], ["Sb", "8j", 0.1634, 0.6634, 0.25]], "relaxed_in": "r²SCAN", "starting_structure": "a calculated one from the Materials Project"}, "ground_state": {"method": "r²SCAN", "program": "our DFT code", "energy_above_hull_meV_per_atom": 0, "magnetic_order": "antiferromagnetic"}, "notes_on_the_results": {"notes": ["Within 1.5 eV of the Fermi level the density of states, per eV and atom and averaged over about 0.1 eV, is highest (1.47) at −0.80 eV. It stays above half of that from −1.18 to +0.03 eV. Within 1.5 eV of the Fermi level it is lowest (0.58) at the lower end of that range."]}, "run_times": {"this_property": ["Our DFT code, r²SCAN single point with density of states (32 atoms, 147 k-points, 845-point k-mesh for the density of states, spin-polarised): 9.2 min on 16 vCPUs (AMD EPYC)."]}}